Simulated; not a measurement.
{"material": "Ca(001) on YB₂(10−11) (aluminium diboride structure)", "family": "metal films on borides", "design": {"metal": "Ca(001)", "substrate": "YB2(10-11)"}, "interface": "Ca(001) on YB₂(10−11) (aluminium diboride structure)", "metal_structure": "fcc", "model": "A clean film on a clean face, at 0 K. It is strained to a common cell with at least six of its atoms to a layer, and never to a smaller one or a multiple of that, even where the two lattices match, so it usually meets the face at many different sites. The work of adhesion is the work to part them, or twice the metal's surface energy if that is less. The contact angle follows from it by the Young–Dupré equation.", "method": "r²SCAN+rVV10 with PAW at 450 eV, in the DFT code. The learned potential PET-MAD searched for the face's reconstruction and the film's placing, and DFT relaxed the lowest that it found, with the ceramic's lower half held and the film's outer layers rigid. There is no dipole correction. Each material's crystal and surface energy, and an insulator's band edges, were calculated once beforehand, and aren't among this design's timed runs.", "check_against_measurements": {"summary": "The work of adhesion was compared with published wetting, mostly read at second hand (Samsonov 1973, Passerone 2006 and 2007, and others). Nearly all is of liquid drops, whose works were divided by 0.78, the median ratio of the liquids' measured tensions to the calculated surface energies. On 18 pairs, changes were 1.21 J/m² off, against 1.36 for predicting none. All 18 were calculated to wet fully, though 13 were measured at over 90°, perhaps on oxidised faces. Each value is then twice the metal's surface energy, whatever the substrate. With one disputed pair, Cu on TiB₂, the method is no better than predicting no change. The height is unchecked. Those pairs are all on TiB₂, ZrB₂ and HfB₂, so the other borides are unchecked, as are films of Sb, Bi and compounds.", "properties": {"work of adhesion": {"bar": "missed, with an error in a change of 1.21 J/m² where at most 0.45 was allowed, and 55% of signs right where 80% were needed", "least_change_taken_as_resolved": "1.3 J/m²"}}}, "known_limit": "The work to part is the strained film's, while the metal's surface energy is the unstrained one. The contact angle, the cap on the work of adhesion and any interface energy therefore mix the two, and may be biased where the strain changes the film's area by over 5%, as it does in this cell. The size of that bias wasn't calculated.", "warnings": ["To fit the cell, the film is strained by over 7% in one direction, far more than a thick film would hold. The work to part is that strained film's, while the metal's surface energy, which sets the contact angle and caps the work of adhesion, is the unstrained one."], "caution": "Some of these results are doubtful; see the notes after them.", "work_of_adhesion_J_per_m2": 1.1, "work_to_part_J_per_m2": 1.68, "work_to_part_before_sides_relax_J_per_m2": 2.35, "work_to_part_by_PET_MAD_J_per_m2": 1.62, "given_back_as_sides_relax_J_per_m2": {"film": 0.5, "ceramic": 0.16}, "contact_angle_degrees": 0, "metal_surface_energy_J_per_m2": 0.55, "ceramic_surface_energy_mean_of_both_faces_J_per_m2": 2.04, "first_layer_above_highest_ceramic_atom_angstrom": 2.27, "first_layer_to_nearest_ceramic_atom": {"Ca–B": {"least_angstrom": 2.7, "mean_angstrom": 2.9, "film_atoms": 9, "film_atoms_near_the_least": 8, "near_means_within_angstrom": 0.35}, "Ca–Y": {"least_angstrom": 3.02, "mean_angstrom": 3.38, "film_atoms": 9, "film_atoms_near_the_least": 4, "near_means_within_angstrom": 0.35}}, "in_the_top_angstrom_of_a_cell_of_the_bare_face": "1 Y and 2 B", "area_angstrom2": 126.4, "film_principal_strains": [-0.0086, -0.0793], "angle_as_laid_between_film_shortest_in_plane_bond_and_face_shortest_repeat_degrees": 36.1, "k_mesh": [3, 3, 1], "crystals": ["YB₂ is indexed in P6/mmm, with a = 3.294 Å, c = 3.857 Å, as DFT relaxed it. It started from the Crystallography Open Database's entry 1510853, which PET-MAD relaxed first."], "structure_relaxed_by_PET_MAD": {"cell_angstrom": [[-6.936, 9.348, 0.0], [-11.215, -3.116, 0.0], [0.0, 0.0, 29.759]], "elements": ["B", "B", "B", "B", "B", "B", "B", "B", "Y", "Y", "Y", "Y", "Y", "Y", "Y", "Y", "B", "B", "B", "B", "B", "B", "B", "B", "B", "B", "B", "B", "B", "B", "B", "B", "Y", "Y", "Y", "Y", "Y", "Y", "Y", "Y", "B", "B", "B", "B", "B", "B", "B", "B", "B", "B", "B", "B", "B", "B", "B", "B", "Y", "Y", "Y", "Y", "Y", "Y", "Y", "Y", "B", "B", "B", "B", "B", "B", "B", "B", "B", "B", "B", "B", "B", "B", "B", "B", "Y", "Y", "Y", "Y", "Y", "Y", "Y", "Y", "B", "B", "B", "B", "B", "B", "B", "B", "Ca", "Ca", "Ca", "Ca", "Ca", "Ca", "Ca", "Ca", "Ca", "Ca", "Ca", "Ca", "Ca", "Ca", "Ca", "Ca", "Ca", "Ca", "Ca", "Ca", "Ca", "Ca", "Ca", "Ca", "Ca", "Ca", "Ca", "Ca", "Ca", "Ca", "Ca", "Ca", "Ca", "Ca", "Ca", "Ca"], "positions_angstrom": [[-3.36, 2.893, 5.525], [-8.432, 2.893, 5.525], [-13.505, 2.893, 5.525], [-7.362, 6.009, 5.525], [-12.435, 6.009, 5.525], [-17.507, 6.009, 5.525], [-4.429, -0.222, 5.525], [-9.502, -0.222, 5.525], [-12.041, -1.092, 5.5], [-5.898, 2.024, 5.5], [-10.971, 2.024, 5.5], [-4.828, 5.14, 5.5], [-9.901, 5.14, 5.5], [-14.974, 5.14, 5.5], [-8.831, 8.256, 5.5], [-6.968, -1.092, 5.5], [-3.371, 1.156, 6.014], [-8.443, 1.156, 6.014], [-13.516, 1.156, 6.014], [-7.374, 4.272, 6.014], [-12.446, 4.272, 6.014], [-6.304, 7.388, 6.014], [-11.376, 7.388, 6.014], [-9.513, -1.96, 6.014], [-2.205, 0.756, 7.512], [-7.278, 0.756, 7.512], [-12.35, 0.756, 7.512], [-6.208, 3.872, 7.512], [-11.281, 3.872, 7.512], [-16.353, 3.872, 7.512], [-10.211, 6.988, 7.512], [-15.283, 6.988, 7.512], [-3.743, 3.026, 7.958], [-8.816, 3.026, 7.958], [-13.888, 3.026, 7.958], [-7.746, 6.142, 7.958], [-12.818, 6.142, 7.958], [-17.891, 6.142, 7.958], [-4.813, -0.09, 7.958], [-9.886, -0.09, 7.958], [-12.405, -0.966, 8.277], [-6.262, 2.15, 8.277], [-11.335, 2.15, 8.277], [-5.192, 5.266, 8.277], [-10.265, 5.266, 8.277], [-15.338, 5.266, 8.277], [-9.195, 8.382, 8.277], [-7.332, -0.966, 8.277], [-11.341, -1.331, 9.862], [-5.19, 1.779, 9.865], [-10.262, 1.781, 9.869], [-4.116, 4.902, 9.865], [-9.193, 4.898, 9.844], [-14.268, 4.902, 9.888], [-8.125, 8.015, 9.869], [-6.267, -1.336, 9.885], [-2.648, 0.896, 10.196], [-7.716, 0.898, 10.2], [-12.784, 0.917, 10.195], [-6.638, 4.019, 10.172], [-11.72, 4.025, 10.197], [-5.571, 7.144, 10.195], [-10.653, 7.137, 10.201], [-8.79, -2.211, 10.225], [-0.142, 0.037, 10.613], [-5.213, 0.034, 10.622], [-10.279, 0.053, 10.615], [-4.126, 3.159, 10.606], [-9.203, 3.149, 10.596], [-14.279, 3.175, 10.624], [-8.129, 6.28, 10.597], [-13.231, 6.28, 10.634], [-3.014, 2.779, 12.138], [-8.076, 2.773, 12.116], [-13.166, 2.798, 12.171], [-7.012, 5.888, 12.107], [-12.097, 5.891, 12.16], [-17.21, 5.891, 12.157], [-4.118, -0.343, 12.154], [-9.193, -0.317, 12.166], [-11.7, -1.208, 12.509], [-5.522, 1.909, 12.539], [-10.617, 1.948, 12.582], [-4.442, 5.004, 12.532], [-9.497, 4.998, 12.468], [-14.644, 5.021, 12.637], [-8.522, 8.102, 12.594], [-6.646, -1.212, 12.621], [-3.067, 1.04, 12.748], [-8.154, 1.055, 12.753], [-13.189, 1.066, 12.75], [-7.046, 4.158, 12.712], [-12.108, 4.197, 12.763], [-6.024, 7.293, 12.737], [-11.075, 7.248, 12.769], [-9.248, -2.057, 12.813], [-10.728, 5.535, 15.188], [-11.122, 8.949, 14.941], [-14.124, 6.588, 15.908], [-17.541, 5.918, 15.006], [-14.595, 11.981, 14.924], [-16.441, 9.2, 15.051], [-20.827, 8.904, 14.946], [-12.994, 2.861, 15.008], [-24.657, 11.956, 14.861], [-7.781, 6.632, 18.13], [-9.771, 9.756, 18.236], [-11.731, 6.245, 18.703], [-15.014, 3.99, 18.411], [-12.152, 12.862, 17.946], [-13.889, 9.456, 18.361], [-17.088, 7.254, 18.579], [-16.361, 12.478, 18.332], [-19.475, 10.306, 18.503], [-9.188, 5.722, 21.485], [-11.499, 8.838, 21.485], [-14.467, 6.761, 21.485], [-17.435, 4.683, 21.485], [-13.811, 11.954, 21.485], [-16.779, 9.877, 21.485], [-19.747, 7.799, 21.485], [-12.155, 3.645, 21.485], [-22.058, 10.915, 21.485], [-6.548, 5.203, 24.259], [-8.86, 8.319, 24.259], [-11.827, 6.241, 24.259], [-14.795, 4.164, 24.259], [-11.172, 11.435, 24.259], [-14.139, 9.357, 24.259], [-17.107, 7.28, 24.259], [-16.451, 12.473, 24.259], [-19.419, 10.396, 24.259]]}, "structure_relaxed_by_DFT": {"cell_angstrom": [[-6.936, 9.348, 0.0], [-11.215, -3.116, 0.0], [0.0, 0.0, 29.759]], "elements": ["B", "B", "B", "B", "B", "B", "B", "B", "Y", "Y", "Y", "Y", "Y", "Y", "Y", "Y", "B", "B", "B", "B", "B", "B", "B", "B", "B", "B", "B", "B", "B", "B", "B", "B", "Y", "Y", "Y", "Y", "Y", "Y", "Y", "Y", "B", "B", "B", "B", "B", "B", "B", "B", "B", "B", "B", "B", "B", "B", "B", "B", "Y", "Y", "Y", "Y", "Y", "Y", "Y", "Y", "B", "B", "B", "B", "B", "B", "B", "B", "B", "B", "B", "B", "B", "B", "B", "B", "Y", "Y", "Y", "Y", "Y", "Y", "Y", "Y", "B", "B", "B", "B", "B", "B", "B", "B", "Ca", "Ca", "Ca", "Ca", "Ca", "Ca", "Ca", "Ca", "Ca", "Ca", "Ca", "Ca", "Ca", "Ca", "Ca", "Ca", "Ca", "Ca", "Ca", "Ca", "Ca", "Ca", "Ca", "Ca", "Ca", "Ca", "Ca", "Ca", "Ca", "Ca", "Ca", "Ca", "Ca", "Ca", "Ca", "Ca"], "positions_angstrom": [[-3.36, 2.893, 5.525], [-8.432, 2.893, 5.525], [-13.505, 2.893, 5.525], [-7.362, 6.009, 5.525], [-12.435, 6.009, 5.525], [-17.507, 6.009, 5.525], [-4.429, -0.222, 5.525], [-9.502, -0.222, 5.525], [-12.041, -1.092, 5.5], [-5.898, 2.024, 5.5], [-10.971, 2.024, 5.5], [-4.828, 5.14, 5.5], [-9.901, 5.14, 5.5], [-14.974, 5.14, 5.5], [-8.831, 8.256, 5.5], [-6.968, -1.092, 5.5], [-3.371, 1.156, 6.014], [-8.443, 1.156, 6.014], [-13.516, 1.156, 6.014], [-7.374, 4.272, 6.014], [-12.446, 4.272, 6.014], [-6.304, 7.388, 6.014], [-11.376, 7.388, 6.014], [-9.513, -1.96, 6.014], [-2.205, 0.756, 7.512], [-7.278, 0.756, 7.512], [-12.35, 0.756, 7.512], [-6.208, 3.872, 7.512], [-11.281, 3.872, 7.512], [-16.353, 3.872, 7.512], [-10.211, 6.988, 7.512], [-15.283, 6.988, 7.512], [-3.743, 3.026, 7.958], [-8.816, 3.026, 7.958], [-13.888, 3.026, 7.958], [-7.746, 6.142, 7.958], [-12.818, 6.142, 7.958], [-17.891, 6.142, 7.958], [-4.813, -0.09, 7.958], [-9.886, -0.09, 7.958], [-12.405, -0.966, 8.277], [-6.262, 2.15, 8.277], [-11.335, 2.15, 8.277], [-5.192, 5.266, 8.277], [-10.265, 5.266, 8.277], [-15.338, 5.266, 8.277], [-9.195, 8.382, 8.277], [-7.332, -0.966, 8.277], [-11.354, -1.328, 9.846], [-5.204, 1.781, 9.851], [-10.275, 1.784, 9.848], [-4.13, 4.905, 9.85], [-9.205, 4.901, 9.828], [-14.277, 4.905, 9.872], [-8.134, 8.018, 9.849], [-6.276, -1.333, 9.87], [-2.649, 0.9, 10.161], [-7.717, 0.899, 10.162], [-12.789, 0.915, 10.16], [-6.64, 4.02, 10.143], [-11.723, 4.027, 10.161], [-5.572, 7.144, 10.159], [-10.656, 7.138, 10.161], [-8.792, -2.208, 10.187], [-0.157, 0.042, 10.601], [-5.234, 0.041, 10.611], [-10.296, 0.058, 10.602], [-4.151, 3.165, 10.602], [-9.225, 3.154, 10.587], [-14.298, 3.182, 10.613], [-8.148, 6.291, 10.587], [-13.242, 6.285, 10.625], [-3.045, 2.785, 12.078], [-8.108, 2.779, 12.062], [-13.19, 2.8, 12.098], [-7.038, 5.9, 12.057], [-12.116, 5.899, 12.12], [-17.226, 5.9, 12.091], [-4.134, -0.335, 12.088], [-9.215, -0.312, 12.098], [-11.726, -1.203, 12.485], [-5.555, 1.915, 12.523], [-10.653, 1.948, 12.551], [-4.476, 5.013, 12.508], [-9.519, 5.007, 12.431], [-14.671, 5.034, 12.606], [-8.541, 8.121, 12.563], [-6.675, -1.196, 12.597], [-3.102, 1.05, 12.701], [-8.187, 1.067, 12.702], [-13.23, 1.072, 12.705], [-7.076, 4.166, 12.675], [-12.142, 4.19, 12.722], [-6.046, 7.296, 12.693], [-11.092, 7.268, 12.718], [-9.264, -2.048, 12.762], [-10.978, 5.53, 15.023], [-11.038, 8.926, 14.903], [-14.147, 6.622, 15.949], [-17.428, 5.88, 14.928], [-14.665, 12.006, 14.874], [-16.379, 9.177, 14.972], [-20.846, 8.896, 14.89], [-13.022, 2.809, 14.959], [-24.742, 11.961, 14.817], [-7.81, 6.656, 18.039], [-9.776, 9.794, 18.173], [-11.725, 6.263, 18.63], [-15.011, 3.972, 18.285], [-12.157, 12.891, 17.828], [-13.874, 9.496, 18.268], [-17.076, 7.269, 18.483], [-16.381, 12.504, 18.223], [-19.451, 10.3, 18.406], [-9.174, 5.727, 21.382], [-11.486, 8.843, 21.382], [-14.454, 6.766, 21.382], [-17.421, 4.689, 21.382], [-13.798, 11.959, 21.382], [-16.766, 9.882, 21.382], [-19.733, 7.804, 21.382], [-12.142, 3.65, 21.382], [-22.045, 10.92, 21.382], [-6.534, 5.208, 24.156], [-8.846, 8.324, 24.156], [-11.814, 6.247, 24.156], [-14.782, 4.169, 24.156], [-11.158, 11.44, 24.156], [-14.126, 9.362, 24.156], [-17.093, 7.285, 24.156], [-16.438, 12.478, 24.156], [-19.405, 10.401, 24.156]]}, "work_of_adhesion_is_capped": "The calculated work to part is larger than the metal's own work of cohesion, so the work of adhesion is the latter. The work to part is the interface's, and a margin of under about 0.1 J/m² doesn't settle which would break first.", "notes_on_the_results": {"warnings": ["The first layer's atoms have moved sideways against one another by 1.3 Å in rms, so that layer has turned or rearranged under the rest of the film, and the results are for that structure. In PET-MAD this placing takes 1.62 J/m² to part, against a median of 1.61 for all 16."]}, "run_times": ["search of a film's placings with PET-MAD (132 atoms): 94 s on 16 vCPUs (AMD EPYC).", "r²SCAN+rVV10 relaxation of a slab, 5 runs (36 to 132 atoms): 29 to 683 s each on 16 vCPUs (AMD EPYC, Intel Xeon)."]}